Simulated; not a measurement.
{"formula": "Ca8Ir2Au", "space_group": "Cm", "property": "electric field gradients and quadrupole couplings", "method": {"name": "r²SCAN", "program": "dft", "known_error": "These runs use's own PAW data, which differ from the ground state's."}, "notes": ["The gradients are for atoms at rest. Vzz is the tensor's principal value of largest size. A coupling is the size of eQVzz/h, for the isotope's tabulated quadrupole moment Q (Stone, IAEA, INDC(NDS)-0833, 2021). A site's number counts its element's sites in the structure's order.", "Spin–orbit coupling is left out, which can move the gradients at and beside Ir and Au. In our tests it moved some heavy elements' by next to nothing, and Bi's in Bi₂Se₃ by over half."], "caution": "Some of these results are doubtful; see the notes after them.", "structure": {"cell": {"a": 8.825, "b": 12.912, "c": 5.914, "beta": 105.62}, "sites": [["Ca", "2a", 0, 0, 0], ["Ca", "2a", 0.2536, 0, 0.5888], ["Ca", "4b", 0.1218, 0.2684, 0.7876], ["Ca", "4b", 0.325, 0.3642, 0.3718], ["Ca", "4b", 0.424, 0.1366, 0.1936], ["Ir", "4b", 0.127, 0.1852, 0.2927], ["Au", "2a", 0.6224, 0, 0.9456]], "relaxed_in": "r²SCAN", "starting_structure": "a calculated one from the Alexandria database"}, "values": {"sites": {"Ca1": {"Vzz_1e21_V_per_m2": 1.92, "asymmetry": 0.91, "isotope": "43Ca", "quadrupole_coupling_size_MHz": 1.89, "highest_NQR_line_MHz": 0.37}, "Ca2": {"Vzz_1e21_V_per_m2": 2.78, "asymmetry": 0.38, "isotope": "43Ca", "quadrupole_coupling_size_MHz": 2.74, "highest_NQR_line_MHz": 0.579}, "Ca3": {"Vzz_1e21_V_per_m2": -3.3, "asymmetry": 0.69, "isotope": "43Ca", "quadrupole_coupling_size_MHz": 3.26, "highest_NQR_line_MHz": 0.663}, "Ca4": {"Vzz_1e21_V_per_m2": -1.92, "asymmetry": 0.74, "isotope": "43Ca", "quadrupole_coupling_size_MHz": 1.9, "highest_NQR_line_MHz": 0.383}, "Ca5": {"Vzz_1e21_V_per_m2": 3.26, "asymmetry": 0.43, "isotope": "43Ca", "quadrupole_coupling_size_MHz": 3.22, "highest_NQR_line_MHz": 0.677}, "Ir": {"Vzz_1e21_V_per_m2": -10.5, "asymmetry": 0.12, "isotope": "191Ir", "quadrupole_coupling_size_MHz": 207, "highest_NQR_line_MHz": 104}, "Au": {"Vzz_1e21_V_per_m2": 10.4, "asymmetry": 0.98, "isotope": "197Au", "quadrupole_coupling_size_MHz": 137, "highest_NQR_line_MHz": 78.9}}}, "ground_state": {"method": "r²SCAN", "program": "dft", "energy_above_hull_meV_per_atom": 56, "magnetic_order": "none"}, "notes_on_the_results": {"notes": ["By Löwdin's projections in the DFT code, Au's d orbitals hold 9.71 electrons, and dxy + dx²−y² − (dxz + dyz)/2 − dz² is +0.01, with z along the axis of Vzz. These counts move charge from anions to cations, so they compare only between sites with like neighbours, and to about 0.03 electron. A positive imbalance makes Vzz more positive, but uneven p orbitals, which aren't counted, often outweigh it.", "The gradient at Au is less sure than the known error says. Those of linear gold(I) were 11 to 38% too small, and those of square-planar gold(III) up to 1.9 mm/s off, most of all where the measured one is near zero.", "The gradient at Ir is less sure than the known error says.", "At Ca1, Ca2, Ca3, Ca4, Ca5 and Ir, a coarser mesh of k-points may change the gradient by up to a quarter, or by 0.04 × 10²¹ V/m² where it is small.", "Where the asymmetry is near 1, Vzz's sign and axis say little."]}, "run_times": {"this_property": ["r²SCAN single point with electric field gradients (11 atoms, 640 k-points): 3.7 min on 4 vCPUs (Intel Xeon).", "r²SCAN single point with electric field gradients on a coarser k-mesh as a check (11 atoms, 324 k-points): 71 s on 4 vCPUs (Intel Xeon).", "r²SCAN single point (11 atoms, 324 k-points): 35 s on 16 vCPUs (AMD EPYC).", "Together these used 29 vCPU-minutes."]}}